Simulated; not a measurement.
{"formula": "V2Mn3Ga3", "space_group": "Immm", "property": "magnetocrystalline anisotropy and orbital moments", "method": {"name": "r²SCAN with spin–orbit coupling, in the projected form, by second variation, summed by tetrahedra", "program": "dft", "known_error": "On 20 ferromagnetic metals in our tests, given their measured structures and orders, it had the measured easy direction for 16 and the anisotropy constant within a factor of two for 10, but another order can reverse its sign. r²SCAN has no unique form for spins that can tilt. On 60 random magnets with small cells, in the DFT code but with smearing, older PAW data and coarser k-meshes, the spin–orbit part in its multicollinear form, which we trust less, differed from the projected form's by a median of 21%, and had the other sign for 6. In the projected form, second variation came within 10% of self-consistent runs for 56 of the 58 of those that had both."}, "notes": ["The anisotropy field is 2K/M, the magnetic hardness is √(K/μ₀M²), and the bound on the energy product is for a coercivity as large as that field.", "The anisotropy is for 0 K, and includes the dipolar energy. We haven't tested the orbital moments against measurements.", "The remaining notes are on the crystal's structure and ground state.", "r²SCAN can give a metal moments that are too large, or that the real one lacks, and can choose the wrong order.", "r²SCAN's large moments on Mn made several metals' volumes over 5% too large in our tests."], "caution": "The crystal's structure or ground state is in some doubt; see the notes after the results.", "values": {"anisotropy_constant_MJ_per_m3": 0.14, "anisotropy_energy_meV_per_magnetic_atom": 0.019, "easy_axis": "a", "hard_axis": "c", "direction_is_clear_of_the_k_point_error": true, "anisotropy_field_T": 0.95, "magnetic_hardness_parameter": 1.14, "bound_on_the_energy_product_kJ_per_m3": 26, "spin_magnetisation_T": 0.36, "orbital_moments_μB": {"spins along a": {"V": -0.019, "Mn1": 0.013, "Mn2": 0.009}, "spins along b": {"V": -0.02, "Mn1": 0.014, "Mn2": 0.013}}}, "structure": {"cell": {"a": 3.269, "b": 4.175, "c": 16.523}, "sites": [["V", "4i", 0, 0, 0.2556], ["Mn", "2a", 0, 0, 0], ["Mn", "4j", 0.5, 0, 0.3757], ["Ga", "2c", 0.5, 0.5, 0], ["Ga", "4j", 0.5, 0, 0.1312]], "relaxed_in": "r²SCAN", "starting_structure": "a calculated one from the Alexandria database"}, "ground_state": {"method": "r²SCAN", "program": "dft", "energy_above_hull_meV_per_atom": 32, "magnetic_order": "ferrimagnetic", "kind_of_order_is_decided_in_this_method": false}, "notes_on_the_results": {"notes": ["In the calculated order, spins are opposed in all of the Mn2–V pairs at 2.57 Å and in all of the V–V pairs at 2.66 Å. An element's sites are numbered as they come in the structure. The real crystal's pattern can be another.", "Spin–orbit coupling is added to the collinear state by second variation. In r²SCAN the spin moments within atomic spheres are V 1.56 and −1.59; Mn1 3.59; Mn2 3.38 and −3.33; Ga1 −0.04; Ga2 0.01 and −0.07 μB. The magnetic atoms are taken to be those of V, Mn1 and Mn2.", "The easiest direction is a. Spins along b cost 0.0193 meV per magnetic atom more, and along c, the hardest, 0.0363. The barrier between the first two is K = 0.137 MJ/m³, to within about 0.024 from the k-points and how they are summed.", "In meV per magnetic atom, the energy along b less that along a is made of +0.0218 from spin–orbit coupling in second variation with smearing, −0.0009 from removing the smearing and −0.0016 from the dipolar fields between the atoms (without a sample's shape). Half the change in each element's spin–orbit energy is V −0.0020, Mn +0.0129, Ga +0.0105. That splits what two elements cause together equally between them, and would add up to the first part if second order were exact.", "Orbital moments are means over a site's atoms, projected on orthogonalised (Löwdin) atomic orbitals, in second variation, and positive where parallel to the atom's spin.", "The dipolar part is summed over the spin density of the run without spin–orbit coupling. It leaves out each atom's field on itself, taking an atom to be all the points that lie nearest to it. With touching spheres as the atoms, it would be −0.0033 meV per magnetic atom, in place of −0.0016.", "In its projected form, r²SCAN sees the spin density only along the direction that is being tested, so a tilt of the spins away from that direction has no exchange field.", "The finest k-mesh has 3,200 points. The directions' energies are summed on it by tetrahedra, which have no smearing but converge more slowly with the k-mesh. The density, the spin and orbital moments and the elements' shares have a Gaussian smearing of 0.1 eV. The PAW data and the cutoff, of 528 eV, are the defaults of the DFT code.", "The remaining notes are on the crystal's structure and ground state.", "The magnetic order is undecided, since the lowest states are too close to rank with confidence.", "In its magnetic order, a distortion shifts atoms by up to 0.03 Å, which is averaged out in the structure that is given."]}, "run_times": {"this_property": ["r²SCAN single point (8 atoms, 400 k-points, spin-polarised): 38 s on 4 vCPUs (Intel Xeon).", "NumPy and SciPy, dipolar sum over the spin density: 4 s on 4 vCPUs (Intel Xeon).", "r²SCAN single point with force-theorem magnetic anisotropy, continued from the converged state (8 atoms, 400 k-points, 3,200-point k-mesh for the non-self-consistent bands, spin-polarised): 6.5 min on 4 vCPUs (Intel Xeon).", "Together these used 29 vCPU-minutes."]}}